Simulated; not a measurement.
{"formula": "Ca2VN3", "space_group": "Cmc2_1", "property": "phonon spectrum", "method": {"name": "harmonic phonons by finite displacements in r²SCAN", "program": "Our DFT code for the forces and phonopy 4.13 for the dynamical matrices, with our own scripts for the force constants, their interpolation and the sums", "known_error": "In our tests of r²SCAN, 11 of 136 crystals with a measured structure had an imaginary mode, and in 7 crystals whose lowest mode was at 20i to 73i cm⁻¹, VASP's lay within 9 cm⁻¹ of it. Those tests had phonopy's usual interpolation, and not this one, which hasn't been tested against measurement. It's least sure for the softest sound waves, which it can make too stiff or too soft, above all in layers, chains or molecules."}, "notes": ["The LO–TO splitting is from Born charges and ε∞ found by perturbation theory in our DFT code with r²SCAN.", "The optical frequencies at Γ are without the shift of the longitudinal modes.", "The zone's boundary is listed only where a wave doubles the cell.", "A negative frequency is an imaginary one.", "Wavevectors q are in the reciprocal axes of the conventional cell.", "The remaining notes are on the crystal's structure and ground state.", "The gap in r²SCAN is typically 20 to 30% too narrow, by our tests."], "caution": "Some of these results are doubtful; see the notes after them.", "structure": {"cell": {"a": 10.998, "b": 6.389, "c": 5.137}, "sites": [["Ca", "8b", 0.1598, 0.1748, 0], ["V", "4a", 0, 0.342, 0.4656], ["N", "4a", 0, 0.3947, 0.1184], ["N", "8b", 0.1363, 0.1962, 0.5207]], "relaxed_in": "r²SCAN", "starting_structure": "a guess, made by putting other elements into another crystal's structure, and relaxing or resizing it with learned potentials"}, "values": {"has_imaginary_modes": true, "most_imaginary_frequency_cm-1": -51, "most_imaginary_at": "q = (0, 2/3, 0)", "highest_frequency_cm-1": 887, "optical_frequencies_at_gamma_cm-1": [156, 167, 196, 205, 208, 210, 215, 242, 244, 265, 269, 283, 301, 304, 304, 304, 321, 368, 379, 392, 436, 450, 453, 464, 487, 540, 624, 662, 662, 703, 705, 820, 879], "highest_longitudinal_frequency_at_gamma_cm-1": 887, "frequencies_at_zone_boundary_cm-1": {"q = (1, 0, 0)": [9, 92, 118, 131, 154, 160, 188, 201, 210, 235, 245, 252, 253, 258, 266, 271, 300, 301, 313, 338, 352, 385, 392, 438, 459, 463, 485, 510, 545, 616, 663, 685, 695, 838, 838, 880], "q = (1/2, 1/2, 0)": [45, 108, 119, 132, 137, 167, 183, 196, 217, 224, 228, 235, 250, 251, 272, 287, 296, 307, 321, 334, 364, 391, 410, 432, 455, 459, 469, 499, 547, 615, 662, 678, 774, 778, 838, 886], "q = (0, 0, 1/2)": [118, 118, 123, 123, 146, 146, 178, 178, 212, 212, 244, 244, 264, 264, 281, 281, 310, 310, 320, 320, 402, 402, 412, 412, 452, 452, 480, 480, 607, 607, 695, 695, 721, 721, 871, 871], "q = (1/2, 1/2, 1/2)": [128, 128, 138, 138, 160, 160, 171, 171, 195, 195, 205, 205, 265, 265, 291, 291, 310, 310, 340, 340, 370, 370, 395, 395, 457, 457, 503, 503, 594, 594, 706, 706, 728, 728, 873, 873], "q = (1, 0, 1/2)": [135, 135, 147, 147, 148, 148, 173, 173, 195, 195, 208, 208, 265, 265, 279, 279, 311, 311, 329, 329, 383, 383, 387, 387, 479, 479, 480, 480, 600, 600, 684, 684, 757, 757, 873, 873]}, "dispersion_cm-1": {"(ζ, 0, 0)": {"ζ = 0": [0, 0, 0, 156, 167, 198, 205, 208, 210, 215, 244, 247, 265, 269, 283, 304, 304, 305, 315, 333, 379, 392, 393, 436, 450, 453, 464, 488, 540, 624, 662, 663, 705, 820, 856, 879], "ζ = 1/2*": [39, 67, 107, 137, 164, 168, 193, 194, 218, 220, 240, 244, 253, 261, 276, 301, 308, 308, 319, 325, 367, 386, 387, 441, 451, 459, 485, 493, 542, 620, 663, 670, 704, 827, 850, 880], "ζ = 1": [9, 92, 118, 131, 154, 160, 188, 201, 210, 235, 245, 252, 253, 258, 266, 271, 300, 301, 313, 338, 352, 385, 392, 438, 459, 463, 485, 510, 545, 616, 663, 685, 695, 838, 838, 880]}, "(0, ζ, 0)": {"ζ = 0": [0, 0, 0, 156, 167, 196, 205, 208, 214, 215, 242, 246, 265, 273, 283, 301, 304, 304, 321, 331, 368, 379, 392, 438, 453, 453, 464, 487, 540, 627, 663, 703, 705, 820, 820, 887], "ζ = 1/2*": [24, 67, 118, 147, 157, 166, 186, 198, 208, 229, 233, 240, 257, 257, 267, 285, 287, 307, 309, 339, 362, 393, 406, 432, 458, 463, 468, 496, 547, 615, 662, 688, 769, 777, 836, 886], "ζ = 2/3": [-51, 89, 126, 138, 144, 151, 189, 213, 213, 229, 237, 244, 255, 257, 274, 279, 292, 296, 305, 339, 358, 390, 404, 432, 458, 467, 477, 494, 547, 613, 662, 687, 742, 808, 838, 884], "ζ = 1": [9, 92, 118, 131, 154, 160, 188, 201, 210, 235, 245, 252, 253, 258, 266, 271, 300, 301, 313, 338, 352, 385, 392, 438, 459, 463, 485, 510, 545, 616, 663, 685, 695, 838, 838, 880]}, "(0, 0, ζ)": {"ζ = 0": [0, 0, 0, 156, 170, 196, 205, 208, 210, 242, 244, 249, 265, 269, 291, 301, 304, 305, 306, 321, 368, 392, 397, 436, 450, 453, 470, 487, 546, 624, 662, 703, 705, 801, 839, 879], "ζ = 1/4*": [71, 73, 107, 140, 156, 158, 183, 199, 221, 224, 230, 257, 271, 271, 288, 292, 306, 313, 313, 313, 393, 395, 402, 423, 445, 462, 464, 485, 571, 623, 681, 699, 700, 767, 858, 877], "ζ = 1/2": [118, 118, 123, 123, 146, 146, 178, 178, 212, 212, 244, 244, 264, 264, 281, 281, 310, 310, 320, 320, 402, 402, 412, 412, 452, 452, 480, 480, 607, 607, 695, 695, 721, 721, 871, 871]}}, "density_of_states": {"bin_width_cm-1": 50, "percent_of_modes": [1, 3, 9, 11, 11, 11, 10, 8, 3, 10, 1, 2, 3, 5, 4, 2, 2, 4], "percent_imaginary": 0.1}, "mean_frequency_cm-1": null, "zero_point_energy_meV_per_atom": null, "vibrational_entropy_J_per_K_mol_atoms": null, "isochoric_heat_capacity_J_per_K_mol_atoms": null}, "ground_state": {"method": "r²SCAN", "program": "our DFT code", "energy_above_hull_meV_per_atom": 50, "magnetic_order": "none"}, "notes_on_the_results": {"notes": ["The force constants are from frozen waves at 6 distinct wavevectors, on a superlattice that is at least 10 Å across. One more wave was calculated, where the interpolation was imaginary.", "For the interpolation, each force constant, apart from the dipoles' part, which is summed by Ewald's method, is shared among its pair's periodic images, with weights that fall as the seventh power of their distance, and the shares are then adjusted to meet Born and Huang's conditions of rotational invariance and zero stress. That leaves the modes at the superlattice's own wavevectors as they were calculated.", "Calculated apart, the lowest mode is 51i cm⁻¹ at q = (0, 2/3, 0), where the interpolation gives 51i.", "There are imaginary modes at 1 of the 7 wavevectors that were calculated. The lowest calculated mode is 51i cm⁻¹ at q = (0, 2/3, 0). It has 66% of its kinetic energy on Ca and 30% on N. So the crystal would distort at 0 K, unless zero-point motion prevents it. Heat can make such a structure stable, which harmonic phonons can't show.", "The sums over the modes don't count as values, since they need every mode to be real. With every imaginary mode taken as a real one of the same size, the sums over the zone give a mean frequency of 378 cm⁻¹, a zero-point energy of 70.3 meV per atom, and at 298 K an entropy of 18.2 and a heat capacity of 18.7 J/(K·mol of atoms). The lowest gap in the spectrum runs from 346 to 352 cm⁻¹.", "The dispersion's lines are in the reciprocal axes of the conventional cell, and run from Γ up to the wave that doubles the primitive cell. A point with * is interpolated, which is least sure for the lowest branches, and can make a real mode imaginary, or an imaginary one real. At ζ = 0 the longitudinal modes have their shift for that direction. A mode with * that lies below the lowest calculated one may be the interpolation's own error. Here the interpolation may well make the lowest modes too soft.", "The remaining notes are on the crystal's structure and ground state.", "The crystal lies 50 meV per atom above another structure of this formula, a measured one (COD 8100807) in space group C2/c."]}, "run_times": {"this_property": ["Our DFT code, r²SCAN single point, 24 runs (12 atoms): from 24 s to 36 s (both of those: 128 k-points) on 4 vCPUs (Intel Xeon), summing to 13 min.", "Our DFT code, r²SCAN single point, 87 runs: from 14 s (24 atoms, 64 k-points) to 1.8 min (36 atoms, 54 k-points) on 16 vCPUs (Intel Xeon), summing to 42 min.", "Our DFT code, r²SCAN DFPT permittivity and Born charges with their ground state (12 atoms, 96 k-points, further k-points of its own for the field's response): 14 s on 16 vCPUs (Intel Xeon).", "phonopy, phonon spectrum and thermal properties from given force constants (12 atoms): 7 s on 4 vCPUs (Intel Xeon).", "phonopy, phonon spectrum and thermal properties from given force constants (12 atoms): 16 s on 1 vCPU (Intel Xeon).", "phonopy, phonon density of states from given force constants (12 atoms): 5 s on 1 vCPU (Intel Xeon).", "phonopy, phonon dispersion from given force constants (12 atoms): 1 s on 1 vCPU (Intel Xeon).", "Together these used 12 vCPU-hours."]}}